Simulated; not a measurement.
{"formula": "Hf3VRh2", "space_group": "P4/mmm", "property": "electric field gradients and quadrupole couplings", "method": {"name": "r²SCAN", "program": "dft", "known_error": "In our tests on 74 crystals, none a known magnet or with a U, 83 quadrupole couplings lay typically 10% from the measured ones, but small ones can be far off, and in four salts with nearly degenerate d orbitals Fe's Mössbauer splittings were mostly 1.6 to 3 times too large."}, "notes": ["The gradients are for atoms at rest. Vzz is the tensor's principal value of largest size. A coupling is the size of eQVzz/h, for the isotope's tabulated quadrupole moment Q (Stone, IAEA, INDC(NDS)-0833, 2021). A site's number counts its element's sites in the structure's order.", "Spin–orbit coupling is left out, which can move the gradients at and beside Hf. In our tests it moved some heavy elements' by next to nothing, and Bi's in Bi₂Se₃ by over half.", "The remaining notes are on the crystal's structure and ground state.", "A non-collinear magnetic order, of which none was calculated, may be lower.", "r²SCAN can give a metal moments that are too large, or that the real one lacks, and can choose the wrong order."], "caution": "Some of these results are doubtful; see the notes after them.", "values": {"sites": {"Hf1": {"Vzz_1e21_V_per_m2": 7.42, "asymmetry": 0.43, "isotope": "177Hf", "quadrupole_coupling_size_MHz": 604, "highest_NQR_line_MHz": 127}, "Hf2": {"Vzz_1e21_V_per_m2": -2.82, "asymmetry": 0.35, "isotope": "177Hf", "quadrupole_coupling_size_MHz": 230, "highest_NQR_line_MHz": 48.6}, "V": {"Vzz_1e21_V_per_m2": 3.84, "asymmetry": 0.03, "Vzz_axis": "along c", "isotope": "51V", "quadrupole_coupling_size_MHz": 4.83, "highest_NQR_line_MHz": 1.03}, "Rh": {"Vzz_1e21_V_per_m2": -5.67, "asymmetry": 0.16}}}, "structure": {"cell": {"a": 3.3, "c": 9.654}, "sites": [["Hf", "1a", 0, 0, 0], ["Hf", "2g", 0, 0, 0.3289], ["V", "1d", 0.5, 0.5, 0.5], ["Rh", "2h", 0.5, 0.5, 0.1606]], "relaxed_in": "r²SCAN", "starting_structure": "a calculated one from the Alexandria database"}, "ground_state": {"method": "r²SCAN", "program": "dft", "energy_above_hull_meV_per_atom": 14, "magnetic_order": "antiferromagnetic"}, "notes_on_the_results": {"notes": ["By Löwdin's projections, V's d orbitals hold 3.89 electrons, and dxy + dx²−y² − (dxz + dyz)/2 − dz² is 0.00, with z along the axis of Vzz. These counts move charge from anions to cations, so they compare only between sites with like neighbours, and to about 0.03 electron. A positive imbalance makes Vzz more positive, but uneven p orbitals, which aren't counted, often outweigh it.", "At Hf1, Hf2 and Rh, a coarser mesh of k-points may change the gradient by up to a quarter, or by 0.04 × 10²¹ V/m² where it is small.", "The gradients are those of the magnetic state, whose order, uneven filling of the orbitals or slight distortion can give a site a gradient or an asymmetry that the structure's symmetry forbids. Where it makes a site's atoms differ, the largest is given. Vzz runs from −2.82 to −1.12 at Hf2. An NQR line leaves out the hyperfine field of that order, which would split it.", "The remaining notes are on the crystal's structure and ground state.", "In its magnetic order, a distortion strains the crystal by up to 1.1% and shifts atoms by up to 0.02 Å, which is averaged out in the structure that is given."]}, "run_times": {"this_property": ["r²SCAN single point with electric field gradients, 2 runs (24 atoms, spin-polarised): 92 s (240 k-points) and 2.9 min (480 k-points) on 16 vCPUs (AMD EPYC).", "r²SCAN single point (24 atoms, 256 k-points, spin-polarised): 2.1 min on 16 vCPUs (AMD EPYC).", "Together these used 1.7 vCPU-hours."]}}